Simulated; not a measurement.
{"formula": "Sc4Hf2Sn3N3", "space_group": "C2/c", "property": "electric field gradients and quadrupole couplings", "method": {"name": "r²SCAN", "program": "dft", "known_error": "In our tests on 74 crystals, 83 quadrupole couplings of various elements lay typically 10% from the measured ones, and within 25% four times in five, though small ones can be far off."}, "notes": ["The gradients are for atoms at rest. Vzz is the tensor's principal value of largest size. A coupling is the size of eQVzz/h, for the isotope's tabulated quadrupole moment Q (Stone, IAEA, INDC(NDS)-0833, 2021). A site's number counts its element's sites in the structure's order.", "Spin–orbit coupling is left out, which can move the gradients at and beside Hf and Sn. In our tests it moved some heavy elements' by next to nothing, and Bi's in Bi₂Se₃ by over half."], "caution": "Some of these results are doubtful; see the notes after them.", "structure": {"cell": {"a": 9.888, "b": 5.712, "c": 14.679, "beta": 103.04}, "sites": [["Sc", "8f", 0.1113, 0.0788, 0.0835], ["Sc", "8f", 0.2199, 0.0861, 0.4165], ["Hf", "8f", 0.0584, 0.4147, 0.9191], ["Sn", "4e", 0, 0.9115, 0.25], ["Sn", "8f", 0.1637, 0.4198, 0.2492], ["N", "4c", 0.25, 0.25, 0], ["N", "8f", 0.0816, 0.2547, 0.4999]], "relaxed_in": "r²SCAN", "starting_structure": "a calculated one from the Open Quantum Materials Database"}, "values": {"sites": {"Sc1": {"Vzz_1e21_V_per_m2": 1.35, "asymmetry": 0.22, "Vzz_axis": "at 49° to its shortest bond (to N)", "isotope": "45Sc", "quadrupole_coupling_size_MHz": 7.17, "highest_NQR_line_MHz": 1.53}, "Sc2": {"Vzz_1e21_V_per_m2": 1.34, "asymmetry": 0.19, "Vzz_axis": "at 50° to its shortest bond (to N)", "isotope": "45Sc", "quadrupole_coupling_size_MHz": 7.12, "highest_NQR_line_MHz": 1.52}, "Hf": {"Vzz_1e21_V_per_m2": 8.15, "asymmetry": 0.18, "isotope": "177Hf", "quadrupole_coupling_size_MHz": 664, "highest_NQR_line_MHz": 142}, "Sn1": {"Vzz_1e21_V_per_m2": -30.3, "asymmetry": 0.07}, "Sn2": {"Vzz_1e21_V_per_m2": -30.5, "asymmetry": 0.06}, "N1": {"Vzz_1e21_V_per_m2": -0.27, "asymmetry": 0.59, "isotope": "14N", "quadrupole_coupling_size_MHz": 0.135, "highest_NQR_line_MHz": 0.121}, "N2": {"Vzz_1e21_V_per_m2": 0.16, "asymmetry": 0.87, "isotope": "14N", "quadrupole_coupling_size_MHz": 0.078, "highest_NQR_line_MHz": 0.075}}}, "ground_state": {"method": "r²SCAN", "program": "dft", "energy_above_hull_meV_per_atom": 58, "magnetic_order": "none"}, "notes_on_the_results": {"notes": ["At Hf, Sn1, Sn2, N1 and N2, a coarser mesh of k-points may change the gradient by up to a quarter, or by 0.04 × 10²¹ V/m² where it is small.", "Where the asymmetry is near 1, Vzz's sign and axis say little."]}, "run_times": {"this_property": ["r²SCAN single point with electric field gradients, 2 runs (24 atoms): 33 s (243 k-points) and 61 s (484 k-points) on 16 vCPUs (Intel Xeon)."]}}